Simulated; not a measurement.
{"formula": "KF", "space_group": "Fm-3m", "property": "the gap in a hybrid whose exact exchange follows the crystal's screening at every distance", "method": {"name": "a range-separated dielectric-dependent hybrid, starting from the crystal as relaxed in r²SCAN", "program": "dft", "run_in": "DD-RSH-CAM", "in_general": "DD-RSH-CAM (Chen et al., 2018, Phys. Rev. Materials 2, 073803) has full exact exchange at short range, and at long range a share 1/ε∞, by r²SCAN. Elements beyond Ni bring spin–orbit coupling, except beside some lanthanides. Zero-point motion is omitted. On 37 semiconductors without O or Cu, at measured cells, its mean error was 0.16 eV, and plain HSE06's 0.22. Many oxides' gaps are 0.5 to 1 eV too wide. The DFT code gives the permittivity, the screening and the levels. Our own scripts fit the range, and find the band edges, taking levels between the k-mesh's points from a like hybrid of shorter range.", "caveats": ["DD-RSH-CAM tends to overestimate gaps over 10 eV. In our tests four that it put at 13.7 to 23.7 eV were 0.6 to 2.1 eV too wide, with zero-point motion allowed for."]}, "notes": ["The DFT code calculated the crystal as relaxed in r²SCAN, with no atom moved, and made its orbitals self-consistent in the dielectric-dependent hybrid DD-RSH-CAM. Here its share of exact exchange falls from 100% at short range to 51.7% at long range, and the rest is PBE's. The share is half way down when two electrons are 0.33 Å apart.", "The share at long range is the inverse of the electronic permittivity, which by perturbation theory in r²SCAN is 1.94.", "DD-RSH-CAM tends to overestimate gaps over 10 eV. In our tests four that it put at 13.7 to 23.7 eV were 0.6 to 2.1 eV too wide, with zero-point motion allowed for."], "structure": {"cell": {"a": 5.318}, "sites": [["K", "4a", 0, 0, 0], ["F", "4b", 0.5, 0.5, 0.5]], "relaxed_in": "r²SCAN", "starting_structure": "a measured one from the Crystallography Open Database"}, "values": {"band_gap_by_DD-RSH-CAM_in_eV": 12.74, "excess_of_the_least_direct_gap_over_the_band_gap_by_DD-RSH-CAM_in_eV": 0, "electronic_permittivity_by_r²SCAN": 1.94, "inverse_range_of_the_screening_in_Å⁻¹": 1.46}, "notes_on_the_results": {"notes": ["The inverse range, μ = 1.46 Å⁻¹, is fitted to the screening, as calculated at 168 wavevectors in the random-phase approximation on r²SCAN's bands.", "Band gap in DD-RSH-CAM, without spin–orbit coupling: 12.74 eV, direct, at Γ."]}, "run_times": {"this_calculation": ["r²SCAN DFPT permittivity and Born charges with their ground state (2 atoms, 6×6×6 k-mesh): 3 s on 4 vCPUs (Intel Xeon).", "RPA@r²SCAN dielectric matrix at one q-point with its ground state (2 atoms, 2×2×2 k-mesh, 338 empty bands, 150 eV screening cutoff): 1 s on 4 vCPUs (Intel Xeon).", "DD-RSH-CAM single point (2 atoms, 5×5×5 k-mesh): 3 s on 16 vCPUs (Intel Xeon).", "DD-RSH-CAM's screened stand-in single point with band energies (2 atoms, 5×5×5 k-mesh, bands at 4 k-points): 5 s on 16 vCPUs (Intel Xeon).", "Together these used 2.4 vCPU-minutes."]}}